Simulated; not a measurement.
{"formula": "K5MnH8", "space_group": "Cmmm", "property": "Bader charges", "method": {"name": "r²SCAN, with Bader's analysis of the density", "program": "our DFT code", "known_error": "In our tests on over 100 crystals, our DFT code's and VASP's mean charges of an element differed by 0.01 e in the median, and by about 0.3 e at most, in perchlorates, where our DFT code's match a calculation with all the electrons."}, "notes": ["Sites are numbered by element in the order of the structure's list, and are given only where an element's atoms differ by 0.05 e or more.", "A Bader charge is not an oxidation state: in a salt it's usually smaller, and in an alloy it also counts how the atoms share the space.", "Our own script averages the atoms' charges, and gives any maximum of the density on a bond between two like atoms of a non-metal or metalloid to those atoms.", "The remaining notes are on the crystal's structure and ground state.", "r²SCAN can choose the wrong magnetic order, or give one to a crystal that really has none."], "caution": "The crystal's structure or ground state is in some doubt; see the notes after the results.", "values": {"mean_charges_e": {"K": 0.8, "Mn": 0.97, "H": -0.62}, "charges_of_unlike_sites_e": {"H1": -0.78, "H2": -0.58, "H3": -0.56}, "mean_basin_volumes_Å3": {"K": 23.2, "Mn": 12.5, "H": 15.0}}, "structure": {"cell": {"a": 7.661, "b": 10.056, "c": 7.449}, "sites": [["K", "2a", 0, 0, 0], ["K", "8m", 0.25, 0.25, 0.2648], ["Mn", "2d", 0, 0, 0.5], ["H", "4i", 0, 0.2635, 0], ["H", "4j", 0, 0.1671, 0.5], ["H", "8o", 0.1523, 0, 0.3387]], "relaxed_in": "r²SCAN", "starting_structure": "a calculated one, made by putting other elements into a structure from the Materials Project or the Crystallography Open Database and relaxing it with the learned potential PET-OMat"}, "ground_state": {"method": "r²SCAN", "program": "our DFT code", "energy_above_hull_meV_per_atom": 57, "magnetic_order": "antiferromagnetic", "kind_of_order_is_decided_in_this_method": false}, "notes_on_the_results": {"notes": ["The basins leave out 14% of the cell, where the density is under 0.001 electrons per bohr³.", "The remaining notes are on the crystal's structure and ground state.", "The magnetic order is undecided, since the lowest states are too close to rank with confidence.", "The gap depends on the order: in r²SCAN and on the same k-points, another state, with a net moment of 2.0 μB per formula unit, has a gap that is 0.20 eV narrower.", "Without a U, the gap in r²SCAN of a compound with moments on an open d shell can be several times too narrow."]}, "run_times": {"this_property": ["Our DFT code, r²SCAN single point with Bader charges (28 atoms, 72 k-points, spin-polarised): 22 s on 16 vCPUs (Intel Xeon)."]}}